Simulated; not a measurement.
{"series": "Sb_ad in monolayer MoS₂", "what_changes": "the biaxial strain", "about": "These values are gathered from the members' own records, and the series may have further members that aren't given here. A pair of members is compared in the methods that have both. The methods disagree on it if two put it in opposite orders, each by more than any stated margin, and it's otherwise too close to tell if one is within that margin. Signs are counted likewise. A percentage is null where the mean size is within the margin. Agreement between methods doesn't show that they're right.", "quantities": [{"quantity": "the neutral defect's formation energy, with every element from its own phase, in eV", "methods_and_checks": ["Plane-wave DFT, of single defects or pairs in free-standing monolayers, in cells of 72 to 252 sites at Γ, with no spin–orbit coupling. Each charge's lowest shape and spin was searched for, and charged cells are corrected to a lone defect. HSE06, r²SCAN+rVV10 and rev-vdW-DF2 are relaxed on their own lattices. The screened hybrid, whose exact exchange follows the sheet's screening, is a single point on HSE06's structure. X_Y is X on a site of Y, v a vacancy, ad an adatom and i an interstitial. The levels missed their lab check, by about 15% of the gap against 12 that were measured on substrates, and ordered those no better than chance. HSE06's type of doping was right in 24 of 26 cases. No formation energy was checked against a measurement."], "members": [{"member": "-2%", "note": "At the charge 0, r²SCAN+rVV10 has another shape or spin than HSE06, and rev-vdW-DF2 starts from that.", "HSE06": 2.46, "r²SCAN+rVV10": 2.52, "rev-vdW-DF2": 2.43}, {"member": "0%", "note": "At the charge 0, r²SCAN+rVV10 has another shape or spin than HSE06, and rev-vdW-DF2 starts from that.", "HSE06": 2.46, "r²SCAN+rVV10": 2.51, "rev-vdW-DF2": 2.43}, {"member": "+2%", "note": "At the charge 0, r²SCAN+rVV10 has another shape or spin than HSE06, and rev-vdW-DF2 starts from that.", "HSE06": 2.46, "r²SCAN+rVV10": 2.49, "rev-vdW-DF2": 2.41}, {"member": "+4%", "note": "At the charge 0, r²SCAN+rVV10 has another shape or spin than HSE06, and rev-vdW-DF2 starts from that.", "HSE06": 2.45, "r²SCAN+rVV10": 2.43, "rev-vdW-DF2": 2.37}], "agreement": {"margin": 0.1, "all methods": {"on_each_member's_sign": {"agree": 4, "disagree": 0}, "on_each_pair's_order": {"agree": 0, "disagree": 0, "too_close_to_tell": 6}}, "r²SCAN+rVV10 against HSE06": {"on_each_member's_sign": {"agree": 4, "disagree": 0}, "on_each_pair's_order": {"agree": 0, "disagree": 0, "too_close_to_tell": 6}, "mean_difference": 0.03, "mean_absolute_difference_as_percent_of_the_mean_size": 1.6, "mean_absolute_difference_in_changes_between_members_as_percent_of_their_mean_size": null}, "rev-vdW-DF2 against HSE06": {"on_each_member's_sign": {"agree": 4, "disagree": 0}, "on_each_pair's_order": {"agree": 0, "disagree": 0, "too_close_to_tell": 6}, "mean_difference": -0.0475, "mean_absolute_difference_as_percent_of_the_mean_size": 1.9, "mean_absolute_difference_in_changes_between_members_as_percent_of_their_mean_size": null}}}, {"quantity": "the (+1/0) level, in eV above the middle of each method's own gap", "methods_and_checks": ["Plane-wave DFT, of single defects or pairs in free-standing monolayers, in cells of 72 to 252 sites at Γ, with no spin–orbit coupling. Each charge's lowest shape and spin was searched for, and charged cells are corrected to a lone defect. HSE06, r²SCAN+rVV10 and rev-vdW-DF2 are relaxed on their own lattices. The screened hybrid, whose exact exchange follows the sheet's screening, is a single point on HSE06's structure. X_Y is X on a site of Y, v a vacancy, ad an adatom and i an interstitial. The levels missed their lab check, by about 15% of the gap against 12 that were measured on substrates, and ordered those no better than chance. HSE06's type of doping was right in 24 of 26 cases. No formation energy was checked against a measurement."], "members": [{"member": "-2%", "note": "HSE06's gap is 2.50 eV. At the charge 0, r²SCAN+rVV10 has another shape or spin than HSE06, and rev-vdW-DF2 starts from that.", "HSE06": -0.49, "screened hybrid": -0.44, "r²SCAN+rVV10": -0.37, "rev-vdW-DF2": -0.49}, {"member": "0%", "note": "HSE06's gap is 2.22 eV. At the charge 0, r²SCAN+rVV10 has another shape or spin than HSE06, and rev-vdW-DF2 starts from that.", "HSE06": -0.25, "screened hybrid": -0.22, "r²SCAN+rVV10": -0.18, "rev-vdW-DF2": -0.35}, {"member": "+2%", "note": "HSE06's gap is 1.75 eV. At the charge 0, r²SCAN+rVV10 has another shape or spin than HSE06, and rev-vdW-DF2 starts from that.", "HSE06": -0.09, "screened hybrid": -0.09, "r²SCAN+rVV10": -0.1, "rev-vdW-DF2": -0.25}, {"member": "+4%", "note": "HSE06's gap is 1.29 eV. At the charge 0, r²SCAN+rVV10 has another shape or spin than HSE06, and rev-vdW-DF2 starts from that.", "HSE06": 0.05, "screened hybrid": 0.03, "r²SCAN+rVV10": -0.03, "rev-vdW-DF2": -0.17}], "agreement": {"margin": 0.1, "all methods": {"on_each_member's_sign": {"agree": 2, "disagree": 0, "too_close_to_tell": 2}, "on_each_pair's_order": {"agree": 4, "disagree": 0, "too_close_to_tell": 2}}, "screened hybrid against HSE06": {"on_each_member's_sign": {"agree": 2, "disagree": 0, "too_close_to_tell": 2}, "on_each_pair's_order": {"agree": 6, "disagree": 0}, "mean_difference": 0.015, "mean_absolute_difference_as_percent_of_the_mean_size": 11.4, "mean_absolute_difference_in_changes_between_members_as_percent_of_their_mean_size": 13.5}, "r²SCAN+rVV10 against HSE06": {"on_each_member's_sign": {"agree": 2, "disagree": 0, "too_close_to_tell": 2}, "on_each_pair's_order": {"agree": 4, "disagree": 0, "too_close_to_tell": 2}, "mean_difference": 0.025, "mean_absolute_difference_as_percent_of_the_mean_size": 31.8, "mean_absolute_difference_in_changes_between_members_as_percent_of_their_mean_size": 38.2}, "rev-vdW-DF2 against HSE06": {"on_each_member's_sign": {"agree": 2, "disagree": 0, "too_close_to_tell": 2}, "on_each_pair's_order": {"agree": 4, "disagree": 0, "too_close_to_tell": 2}, "mean_difference": -0.12, "mean_absolute_difference_as_percent_of_the_mean_size": 54.5, "mean_absolute_difference_in_changes_between_members_as_percent_of_their_mean_size": 40.4}}}, {"quantity": "the (0/-1) level, in eV above the middle of each method's own gap", "methods_and_checks": ["Plane-wave DFT, of single defects or pairs in free-standing monolayers, in cells of 72 to 252 sites at Γ, with no spin–orbit coupling. Each charge's lowest shape and spin was searched for, and charged cells are corrected to a lone defect. HSE06, r²SCAN+rVV10 and rev-vdW-DF2 are relaxed on their own lattices. The screened hybrid, whose exact exchange follows the sheet's screening, is a single point on HSE06's structure. X_Y is X on a site of Y, v a vacancy, ad an adatom and i an interstitial. The levels missed their lab check, by about 15% of the gap against 12 that were measured on substrates, and ordered those no better than chance. HSE06's type of doping was right in 24 of 26 cases. No formation energy was checked against a measurement."], "members": [{"member": "-2%", "note": "HSE06's gap is 2.50 eV. At the charge 0, r²SCAN+rVV10 has another shape or spin than HSE06, and rev-vdW-DF2 starts from that.", "HSE06": 1.17, "screened hybrid": 1.05, "r²SCAN+rVV10": 0.9, "rev-vdW-DF2": 0.73}, {"member": "0%", "note": "HSE06's gap is 2.22 eV. At the charge 0, r²SCAN+rVV10 has another shape or spin than HSE06, and rev-vdW-DF2 starts from that.", "HSE06": 1.37, "screened hybrid": 1.23, "r²SCAN+rVV10": 1.07, "rev-vdW-DF2": 0.86}, {"member": "+2%", "note": "HSE06's gap is 1.75 eV. At the charge 0, r²SCAN+rVV10 has another shape or spin than HSE06, and rev-vdW-DF2 starts from that. At the charge -1 the carrier is lower when spread over the cell in HSE06 and r²SCAN+rVV10, where a higher state that holds it is counted.", "HSE06": 1.34, "screened hybrid": 1.24, "r²SCAN+rVV10": 1.1, "rev-vdW-DF2": 0.93}, {"member": "+4%", "note": "No such level was found in or near the gap."}], "agreement": {"margin": 0.1, "all methods": {"on_each_member's_sign": {"agree": 3, "disagree": 0}, "on_each_pair's_order": {"agree": 2, "disagree": 0, "too_close_to_tell": 1}}, "screened hybrid against HSE06": {"on_each_member's_sign": {"agree": 3, "disagree": 0}, "on_each_pair's_order": {"agree": 2, "disagree": 0, "too_close_to_tell": 1}, "mean_difference": -0.12, "mean_absolute_difference_as_percent_of_the_mean_size": 9.3, "mean_absolute_difference_in_changes_between_members_as_percent_of_their_mean_size": 20.0}, "r²SCAN+rVV10 against HSE06": {"on_each_member's_sign": {"agree": 3, "disagree": 0}, "on_each_pair's_order": {"agree": 2, "disagree": 0, "too_close_to_tell": 1}, "mean_difference": -0.27, "mean_absolute_difference_as_percent_of_the_mean_size": 20.9, "mean_absolute_difference_in_changes_between_members_as_percent_of_their_mean_size": 30.0}, "rev-vdW-DF2 against HSE06": {"on_each_member's_sign": {"agree": 3, "disagree": 0}, "on_each_pair's_order": {"agree": 2, "disagree": 0, "too_close_to_tell": 1}, "mean_difference": -0.453, "mean_absolute_difference_as_percent_of_the_mean_size": 35.1, "mean_absolute_difference_in_changes_between_members_as_percent_of_their_mean_size": 50.0}}}]}